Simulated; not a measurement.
{"formula": "KMoTeO6", "space_group": "P-31c", "property": "a calculation that gave no result", "of": {"calculation": "magnetocrystalline anisotropy", "settings": {"functional": "r2SCAN", "self-consistent": false}}, "method": {"name": "magnetocrystalline anisotropy, for the crystal as relaxed in r²SCAN", "program": "dft"}, "notes": ["The remaining notes are on the crystal's structure and ground state.", "r²SCAN can choose the wrong magnetic order, or give one to a crystal that really has none."], "caution": "The crystal's structure or ground state is in some doubt; see the notes after the results.", "structure": {"cell": {"a": 5.306, "c": 11.668}, "sites": [["K", "2b", 0, 0, 0], ["Mo", "2c", "1/3", "2/3", 0.25], ["Te", "2d", "2/3", "1/3", 0.25], ["O", "12i", 0.0012, 0.4056, 0.6549]], "relaxed_in": "r²SCAN", "starting_structure": "a calculated one from the Alexandria database"}, "ground_state": {"method": "r²SCAN", "program": "dft", "energy_above_hull_meV_per_atom": 92, "magnetic_order": "antiferromagnetic", "kind_of_order_is_decided_in_this_method": false}, "notes_on_the_results": {"notes": ["The anisotropy is not settled, since second variation couldn't be solved, and self-consistent runs alone aren't made for an order of so low a symmetry. The finest k-mesh has 30 points, with a smearing of 0.05 eV.", "The remaining notes are on the crystal's structure and ground state.", "The magnetic order is undecided, since the states that were compared may fill their orbitals differently.", "In its magnetic order, a distortion shifts atoms by up to 0.02 Å, which is averaged out in the structure that is given.", "Without a U, the gap in r²SCAN of a compound with moments on an open d shell can be several times too narrow."]}, "run_times": {"this_calculation": ["r²SCAN single point with force-theorem magnetic anisotropy, stopped by an error (36 atoms, 30 k-points, spin-polarised): 3.8 min on 16 vCPUs (Intel Xeon).", "r²SCAN single point (36 atoms, 30 k-points, spin-polarised): 30 s on 16 vCPUs (Intel Xeon).", "pymatgen, Ewald sums of magnetic dipoles: 1 s on 4 vCPUs (Intel Xeon).", "Together these used 69 vCPU-minutes."]}}